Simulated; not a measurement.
{"material": "AlN with Mg on 16.7% of the cation sites and Ta on 8.33% of the cation sites, as a (0001) film at +1% biaxial strain", "series": ["AlN with 8 Mg on cation sites and 4 Ta on cation sites, in a cell of 48 formula units, as a film: the strain changes", "AlN with 2n Mg on cation sites and n Ta on cation sites, in a cell of 48 formula units, as a film at +1% strain: the number n changes"], "method": "Plane-wave PAW DFT in our DFT code, with static nuclei, in a neutral periodic cell of 48 formula units, Al36Mg8Ta4N48. Structures were searched with the learned potential PET-MAD, which also proposed the steps, and relaxed on r²SCAN+rVV10's forces at the k-point (¼, ¼, ¼). Values in r²SCAN, PBEsol and LDA are each relaxed again in that functional, on its own lattice, and HSE06's are single points on the r²SCAN+rVV10 structures. Energies, gaps and charges are taken on four k-points that include Γ, after a search for lower electronic states, which also tries spin in the main method, and in the others if the gap is narrow. A gap is between the last filled and the first empty level there, a defect's included. The smooth cutoff is centred at 570 eV, or 510 eV in HSE06. The film is a bulk cell with no surfaces, whose plane is held at this strain from the same composition's stress-free wurtzite phase (positive is tensile). Its height is free. The cations are in one fixed quasi-random arrangement. Coordinations are Hoppe's effective ones, with their weighted bond lengths. The layered structure is the wurtzite's own cell, relaxed with each column's mean buckling held at zero, so it needn't be a minimum. Two cells' levels are lined up by the mean electrostatic potential at their N atoms. There is no vibrational, surface or interface energy.", "known_errors": ["The checks against measurements give mean differences, for r²SCAN+rVV10 unless another method is named. Our marks were set beforehand. A value's is in brackets, and changes between compositions or stresses have to be within 50% of their size, with 80% going the right way.", "The lattice constant a, against AlScN and GaScN films: 0.8% off on 13 values (mark 1%); the changes are 31% off; 9 of 9 go the right way. This met our marks.", "The ratio c/a, against AlScN, AlBN, GaScN and ZnMgO films: 0.9% off on 20 values (mark 1.5%); the changes are 33% off; 12 of 12 go the right way. This met our marks.", "The HSE06 gap, against AlScN, AlBN, AlYN and ZnMgO films: 12% off on 13 values (mark 10%); the changes are 39% off; 7 of 8 go the right way. This missed our marks.", "The dopant's share past which rock salt is lower than wurtzite, against where it first appears in films: 33% off on 4 values (mark 25%). This missed our marks. It's 49% against 35 to 40% in AlScN, 37% against 58% in ZnMgO, and 19% against 30% in AlCrN.", "Other dopants weren't checked, nor the effects of vacancies or strain.", "VASP's r²SCAN+rVV10 differs by 1% on 7 energies (of 339 meV per formula unit on average).", "In undoped crystals, on 33 energies (of 350 meV per formula unit on average), the differences from the RPA are 3% for r²SCAN+rVV10, 5% for r²SCAN, 9% for PBEsol, 6% for LDA and 4% for HSE06.", "A doped cell's stress-free phases are searched twice, the second time harder. So a lower form may remain.", "Another quasi-random arrangement of the dopants changed 36 energies between phases by 5% on average, and 27 meV per formula unit at most."], "energy_over_the_wurtzite_phase_meV_per_formula_unit": {"layered hexagonal (held flat)": {"r²SCAN+rVV10": 246.3, "r²SCAN": 255.2, "PBEsol": 214.4, "LDA": 211.1, "HSE06": 248.4, "methods_agree_on_the_sign": "yes"}}, "lowest_of_these": {"r²SCAN+rVV10": "wurtzite", "r²SCAN": "wurtzite", "PBEsol": "wurtzite", "LDA": "wurtzite", "HSE06": "wurtzite"}, "changes": {"from": "AlN with Mg on 16.7% of the cation sites and Ta on 8.33% of the cation sites, as a (0001) film at 0% biaxial strain", "the layered hexagonal (held flat) phase's energy over the wurtzite phase's, in meV per formula unit": {"r²SCAN+rVV10": -70.7, "r²SCAN": -69.5, "PBEsol": -68.1, "LDA": -70.8, "HSE06": -69.6, "methods_agree_on_the_sign": "yes"}, "the wurtzite phase's gap, in eV": {"r²SCAN+rVV10": 0.1, "r²SCAN": 0.1, "PBEsol": 0.11, "LDA": 0.1, "HSE06": 0.1, "methods_agree_on_the_sign": "yes"}, "the wurtzite phase's last filled and first empty levels, in eV": {"HSE06": [-0.04, 0.07]}}, "phases": {"wurtzite": {"search": "PET-MAD relaxed 17 starts, of which 17 kept this phase, and r²SCAN+rVV10 refined 1.", "r²SCAN+rVV10": {"a_A": 3.212, "c_A": 4.982, "c_over_a": 1.551, "mean_u": 0.3883, "least_and_most_buckling_of_a_column_A": [0.36, 0.66], "volume_per_cation_site_A3": 22.25, "by_element": {"Al": {"coordination": 3.9, "bond_A": 1.902, "bader_charge_e": 2.5}, "Mg": {"coordination": 3.9, "bond_A": 2.058, "bader_charge_e": 1.7}, "Ta": {"coordination": 3.9, "bond_A": 1.948, "bader_charge_e": 2.51}, "N": {"coordination": 3.9, "bond_A": 1.925, "bader_charge_e": -2.36}}, "mean_stress_in_the_plane_GPa": 3.7}, "r²SCAN": {"a_A": 3.216, "c_A": 4.993}, "PBEsol": {"a_A": 3.221, "c_A": 4.985}, "LDA": {"a_A": 3.195, "c_A": 4.94}, "gap_eV": {"r²SCAN+rVV10": 2.44, "r²SCAN": 2.45, "PBEsol": 2.1, "LDA": 2.08, "HSE06": 3.27}}, "layered hexagonal (held flat)": {"r²SCAN+rVV10": {"a_A": 3.212, "c_A": 4.38, "c_over_a": 1.364, "mean_u": 0.5, "least_and_most_buckling_of_a_column_A": [0.0, 0.0], "volume_per_cation_site_A3": 19.56, "by_element": {"Al": {"coordination": 3.8, "bond_A": 1.865, "bader_charge_e": 2.52}, "Mg": {"coordination": 4.3, "bond_A": 2.0, "bader_charge_e": 1.7}, "Ta": {"coordination": 4.3, "bond_A": 1.958, "bader_charge_e": 2.53}, "N": {"coordination": 3.9, "bond_A": 1.891, "bader_charge_e": -2.39}}, "mean_stress_in_the_plane_GPa": -23.9}, "r²SCAN": {"a_A": 3.216, "c_A": 4.393}, "PBEsol": {"a_A": 3.221, "c_A": 4.38}, "LDA": {"a_A": 3.195, "c_A": 4.333}, "gap_eV": {"r²SCAN+rVV10": 0.8, "r²SCAN": 0.82, "PBEsol": 0.53, "LDA": 0.47, "HSE06": 1.52}, "last_filled_and_first_empty_levels'_shifts_from_the_wurtzite_phase_eV": {"HSE06": [0.99, -0.77]}}}, "r²SCAN+rVV10_structure_of_the_wurtzite_phase": {"cell_A": [[9.635, 0.0, 0.0], [0.0, 11.125, 0.0], [0.0, 0.0, 9.965]], "fractional_positions": {"Al": "0.9995 0.0013 0.9982; 0.1608 0.2504 0.0005; 0.9970 0.1647 0.2483; 0.1568 0.4115 0.2519; 0.9973 0.0016 0.5006; 0.1578 0.2529 0.4938; 0.9922 0.1670 0.7525; 0.1560 0.4177 0.7548; 0.9974 0.5000 0.0008; 0.0020 0.6617 0.2544; 0.1628 0.9249 0.2561; 0.9952 0.4958 0.5023; 0.1556 0.7553 0.4987; 0.9915 0.6622 0.7518; 0.1591 0.9228 0.7567; 0.3323 0.1700 0.2601; 0.5034 0.4073 0.2551; 0.5060 0.2492 0.4914; 0.3338 0.4913 0.9995; 0.5062 0.7534 0.9902; 0.5030 0.9305 0.2580; 0.5070 0.7553 0.5008; 0.5067 0.9195 0.7529; 0.8311 0.2467 0.0003; 0.6697 0.1630 0.2522; 0.6716 0.9992 0.5001; 0.8337 0.2501 0.4997; 0.6747 0.1643 0.7516; 0.8344 0.4154 0.7517; 0.6669 0.4981 0.9938; 0.8403 0.7520 0.9918; 0.8357 0.9248 0.2525; 0.6736 0.4924 0.5071; 0.8396 0.7545 0.5030; 0.6775 0.6652 0.7542; 0.8360 0.9182 0.7533", "Mg": "0.1544 0.7555 0.9950; 0.3327 0.9997 0.0013; 0.5058 0.2509 0.0018; 0.3320 0.9982 0.4865; 0.5070 0.4156 0.7528; 0.3310 0.4895 0.4951; 0.6701 0.0001 0.9970; 0.8389 0.4098 0.2480", "Ta": "0.3309 0.1664 0.7375; 0.3295 0.6677 0.2490; 0.3321 0.6674 0.7517; 0.6714 0.6689 0.2433", "N": "0.0003 0.0001 0.1923; 0.1656 0.2484 0.1924; 0.9977 0.1647 0.4410; 0.1500 0.4128 0.4384; 0.9980 0.0037 0.6911; 0.1557 0.2552 0.6891; 0.9993 0.1690 0.9421; 0.1642 0.4167 0.9451; 0.0112 0.5072 0.1887; 0.1638 0.7525 0.2056; 0.9975 0.6642 0.4454; 0.1496 0.9118 0.4430; 0.9988 0.5001 0.6944; 0.1598 0.7514 0.6942; 0.9881 0.6576 0.9374; 0.1556 0.9246 0.9388; 0.3325 0.0025 0.2161; 0.5003 0.2456 0.2105; 0.3293 0.1821 0.4522; 0.5155 0.4145 0.4437; 0.3332 0.9930 0.6998; 0.5065 0.2390 0.6857; 0.3215 0.1774 0.9273; 0.5004 0.4284 0.9557; 0.3310 0.4961 0.2004; 0.4982 0.7566 0.1893; 0.3340 0.6796 0.4431; 0.5155 0.9099 0.4441; 0.3180 0.5047 0.7020; 0.5079 0.7460 0.6909; 0.3408 0.6607 0.9470; 0.5000 0.9055 0.9350; 0.6686 0.9975 0.2051; 0.8330 0.2363 0.1895; 0.6711 0.1636 0.4456; 0.8337 0.4152 0.4532; 0.6708 0.9976 0.6922; 0.8348 0.2512 0.6910; 0.6776 0.1713 0.9335; 0.8336 0.4158 0.9465; 0.6575 0.5059 0.1908; 0.8426 0.7516 0.1919; 0.6700 0.6658 0.4393; 0.8358 0.9150 0.4435; 0.6804 0.5082 0.6945; 0.8340 0.7521 0.6917; 0.6708 0.6681 0.9495; 0.8463 0.9101 0.9399"}}, "run_times": ["one phase's search with PET-MAD, and its r²SCAN+rVV10 relaxations in our DFT code, 2 runs (96 atoms): 186 to 250 s each on 8 vCPUs (AMD EPYC).", "one phase's r²SCAN+rVV10 relaxations in our DFT code as a clamped film, with starts and steps from PET-MAD (96 atoms): 178 s on 8 vCPUs (Intel Xeon).", "one route's r²SCAN+rVV10 relaxations and elastic bands in our DFT code, with starts and steps from PET-MAD (96 atoms): 680 s on 8 vCPUs (Intel Xeon).", "r²SCAN+rVV10 single points in our DFT code, with a search for lower electronic states and Bader charges (96 atoms): 847 s on 8 vCPUs (AMD EPYC).", "the phases, bands and saddle relaxed again in r²SCAN, in our DFT code, with steps from PET-MAD (96 atoms): 1,004 s on 8 vCPUs (Intel Xeon).", "r²SCAN single points in our DFT code, with a search for lower electronic states (96 atoms): 292 s on 8 vCPUs (Intel Xeon).", "the phases, bands and saddle relaxed again in PBEsol, in our DFT code, with steps from PET-MAD (96 atoms): 627 s on 8 vCPUs (Intel Xeon).", "PBEsol single points in our DFT code, with a search for lower electronic states (96 atoms): 558 s on 8 vCPUs (Intel Xeon).", "the phases, bands and saddle relaxed again in LDA, in our DFT code, with steps from PET-MAD (96 atoms): 833 s on 8 vCPUs (Intel Xeon).", "LDA single points in our DFT code, with a search for lower electronic states (96 atoms): 151 s on 8 vCPUs (AMD EPYC).", "HSE06 single points in our DFT code, with a search for lower electronic states (96 atoms): 55 s on one H100."]}